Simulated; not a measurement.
{"formula": "In2SiSeS2", "space_group": "P-1", "property": "relaxed structure and formation energy", "method": {"name": "r²SCAN+rVV10", "program": "dft", "known_error": "On layered crystals in our tests, it missed measured formation enthalpies by 0.08 eV per atom and volumes by 1.9% on average. Its competing phases and elements may have used any of our builds. Put on one zero, their energies agreed within 0.13 meV per atom in nine of ten, but about one magnetic run in fifty ended in another state."}, "notes": ["A learned potential took the relaxation's first steps, and DFT finished it. No distortion of lower symmetry was looked for, except any that an order of spins or orbitals brings, so the crystal may be unstable against one.", "The hull is built from a list of measured and predicted phases of these elements, in the same method. Most of those were relaxed by a learned potential and then loosely by DFT, which in a few left the potential's cell as it was.", "A label such as In1 counts that element's sites, in the structure's order.", "The formation energy is relative to fcc In, diamond Si, trigonal Se and orthorhombic S₈.", "Our list of phases has no other structure of this formula, so none was compared.", "The gap in r²SCAN+rVV10 is typically 20 to 30% too narrow, by our tests."], "structure": {"cell": {"a": 6.385, "b": 6.67, "c": 8.23, "alpha": 113.75, "beta": 93.2, "gamma": 102.16}, "sites": [["In", "2i", 0.0146, 0.3762, 0.1477], ["In", "2i", 0.2778, 0.2454, 0.6003], ["Si", "2i", 0.4501, 0.0745, 0.1806], ["Se", "2i", 0.3097, 0.7523, 0.566], ["S", "2i", 0.1277, 0.0224, 0.2253], ["S", "2i", 0.5015, 0.7538, 0.995]], "relaxed_in": "r²SCAN+rVV10", "before_relaxation": {"source": "a calculated one from the Open Quantum Materials Database", "space_group": "P-1", "cell": {"a": 6.717, "b": 6.842, "c": 8.458, "alpha": 112.5, "beta": 90.8, "gamma": 109.22}, "sites": [["In", "2i", 0.0473, 0.3668, 0.1646], ["In", "2i", 0.3083, 0.2308, 0.5986], ["Si", "2i", 0.4512, 0.0702, 0.1739], ["Se", "2i", 0.2956, 0.7464, 0.5861], ["S", "2i", 0.137, 0.0093, 0.2281], ["S", "2i", 0.4798, 0.753, 0.9975]]}}, "values": {"formation_energy_eV_per_atom": -0.536, "energy_above_hull_meV_per_atom": 107, "cohesive_energy_eV_per_atom": 3.7, "band_gap_eV": 1.41, "gap_is_direct": false, "least_direct_gap_eV": 1.71, "density_g_per_cm3": 4.3, "volume_Å3_per_atom": 25.81, "magnetic_order": "none", "dimensions_of_bonding": 2, "is_polar": false, "nearest_neighbours_Å": {"Si–S": 2.09, "Si–Se": 2.23, "In–S": 2.83}, "neighbours": {"In1": "4 S at 2.89 to 3.52 Å, 2 In at 3.46 and 3.52 Å and 2 Se at 3.46 and 3.47 Å [1 more S at 3.99 Å]", "In2": "1 S at 2.83 Å, 3 Se (1 at 3.04, 1 at 3.24 and 1 at 3.47 Å), 1 Si at 3.50 Å and 1 In at 3.52 Å [InSSe₃, all to one side, with angles of 76 to 168°; 3 more S at 3.53 to 3.56 Å]", "Si": "3 S (1 at 2.09 and 2 at 2.18 Å) and 1 Se at 2.23 Å [SiS₃Se tetrahedron, angles 97 to 114°]", "Se": "1 Si at 2.23 Å and 5 In at 3.04 to 3.47 Å", "S1": "1 Si at 2.09 Å and 3 In (1 at 2.83, 1 at 2.89 and 1 at 3.07 Å)", "S2": "2 Si at 2.18 Å (83° apart) and 1 In at 3.25 Å"}, "shortest_distances_of_other_pairs_Å": {"Si–Si": 2.89}, "lowest_mixture_of_other_formulas": [{"formula": "InSiS3", "space_group": "P-31m", "share_of_atoms": 0.417, "formation_energy_eV_per_atom": -0.735, "structure_is_by_analogy": true}, {"formula": "InSe", "space_group": "R3m", "share_of_atoms": 0.333, "formation_energy_eV_per_atom": -0.654, "structure_is_from": "the Materials Project"}, {"formula": "InS", "space_group": "Pnnm", "share_of_atoms": 0.167, "formation_energy_eV_per_atom": -0.706, "structure_is_from": "the Materials Project"}, {"formula": "Si", "share_of_atoms": 0.083}], "energy_above_that_mixture_meV_per_atom": 107}, "notes_on_the_results": {"notes": ["Through its 2 Se and 4 S, In1 shares edges with 3 In and 3 Si, and corners with 8 In (In–Se/S–In 61 to 157°) and 2 Si. Through its 3 Se and 1 S, In2 shares edges with 3 In and 1 Si, and corners with 8 In (In–Se/S–In 61 to 168°) and 2 Si. Through its 1 Se and 3 S, Si shares edges with 4 In and 1 Si, and corners with 4 In.", "The strongest bonds, judged by their lengths, form layers, and the shortest contact between those is S–S at 3.42 Å.", "No moments survive from a start with parallel spins.", "The band gap is indirect, from a point near k = (0.57, −0.37, 0.16) to a point near k = (0.19, 0.01, 0.35). The least direct gap lies at a point near k = (−0.48, 0.42, 0.04). Here k is in the reciprocal axes of the conventional cell."]}, "run_times": {"relaxation_and_ground_state": ["The learned potential PET-MAD, first guess at the structure, which DFT may not use (12 atoms): 14 s on 4 vCPUs (AMD EPYC).", "r²SCAN+rVV10 single point (12 atoms, 36 k-points, spin-polarised): 8 s on 16 vCPUs (AMD EPYC).", "r²SCAN+rVV10 relaxation, 3 runs (12 atoms): from 7 s (36 k-points, 2 steps) to 28 s (36 k-points, 11 steps) on 16 vCPUs (AMD EPYC), summing to 54 s.", "r²SCAN+rVV10 single point with band energies, 3 runs (12 atoms, 36 k-points): from 9 s (bands at 75 k-points) to 13 s (bands at 90 k-points) on 16 vCPUs (AMD EPYC), summing to 34 s.", "Together these used 27 vCPU-minutes."]}}